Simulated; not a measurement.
{"formula": "Mn4Co3", "space_group": "R-3", "property": "orbital make-up of the electronic states", "method": {"name": "r²SCAN, with Löwdin's projections of the states", "program": "our DFT code", "known_error": "In our tests on 61 crystals, our DFT code and VASP agreed within 0.05 eV on a centre and 1 point on a share nine times in ten, but another choice of orbitals often changes a share by 10 to 60% of itself, and typically moves a centre by 0.1 eV, or by 0.3 for an early metal's d and 0.7 for a metal's p."}, "notes": ["Our DFT code projects the states on free atoms' orbitals, made orthogonal by Löwdin's method, and our own script averages over energy, so counts and shares are approximate.", "A shell's centre is the mean energy of the middle 80% of its filled states, over all its element's atoms, and its marks are the means around their 10% and 90% points. Its count includes its share of the bonds, so a formally empty shell has one too.", "Energies are from the Fermi level, and states are counted down to −12 eV. A shell may have gaps between its marks, so its centre is a mean and needn't be a level. Weight in a distant band can pull a mark far out, and the centre too.", "Densities of states are of both spins, and are converged to about 5%, except beside narrow peaks and in dips. Those at the Fermi level are averaged over about 0.1 eV, so beside a steep edge they take in its tail.", "The rest of the states lies in shells that aren't named, such as most elements' outer s, or in no orbital, as between the atoms. Most metals' empty p shells aren't projected on, so their neighbours' counts and shares take in part of that weight.", "The remaining notes are on the crystal's structure and ground state.", "r²SCAN puts the magnetic metals Cr, Fe and Co too low in energy beside many of their compounds, so one that has been made can seem unstable, most of all where that element is among its competing phases.", "r²SCAN can give a metal moments that are too large, or that the real one lacks, and can choose the wrong order.", "r²SCAN's large moments on Mn made several metals' volumes over 5% too large in our tests."], "structure": {"cell": {"a": 10.756, "c": 4.986}, "sites": [["Mn", "3a", 0, 0, 0], ["Mn", "3b", 0, 0, 0.5], ["Mn", "18f", 0.0493, 0.2446, 0.1713], ["Co", "18f", 0.0484, 0.2365, 0.6704]], "relaxed_in": "r²SCAN", "starting_structure": "a calculated one from the Alexandria database"}, "values": {"filled_shells": {"Mn 3d": {"electrons_per_atom": 5.7, "centre_eV": -2.36, "lower_mark_eV": -4.3, "upper_mark_eV": -0.7}, "Co 3d": {"electrons_per_atom": 7.9, "centre_eV": -1.79, "lower_mark_eV": -3.8, "upper_mark_eV": -0.6}}, "states_at_the_fermi_level_per_eV_per_atom": 0.56, "mean_states_per_eV_per_atom_in_ranges_from_the_fermi_level": {"−1.5 to 0 eV": 1.95, "−0.3 to 0 eV": 0.72, "0 to 0.3 eV": 0.33, "0 to 1.5 eV": 0.43}, "shares_at_the_fermi_level_percent": {"Co 3d": 44, "Mn 3d": 43, "the rest": 13}, "states_at_the_fermi_level_per_eV_per_atom_of_its_element": {"Mn 3d": 0.42, "Co 3d": 0.58}}, "ground_state": {"method": "r²SCAN", "program": "our DFT code", "energy_above_hull_meV_per_atom": 49, "magnetic_order": "ferrimagnetic"}, "notes_on_the_results": {"notes": ["Within 1.5 eV of the Fermi level the density of states, per eV and atom and averaged over about 0.1 eV, is highest (2.87) at −0.85 eV. It stays above half of that from −1.88 to −0.53 eV, which reaches beyond those 1.5 eV. Within 1.5 eV of the Fermi level it is lowest (0.19) at +0.35 eV."]}, "run_times": {"this_property": ["Our DFT code, r²SCAN single point with density of states (14 atoms, 8×8×8 k-mesh, 15×15×15 k-mesh for the density of states, spin-polarised): 2.5 min on 16 vCPUs (AMD EPYC)."]}}